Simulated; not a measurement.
{"formula": "La3WO6Cl3", "space_group": "P6_3/m", "property": "relaxed structure and formation energy", "method": {"name": "r²SCAN", "program": "dft", "known_error": "On oxides and halides in our tests, it missed measured formation enthalpies by 0.07 eV per atom and volumes by 1% on average. Its competing phases and elements may have used any of our builds. Put on one zero, their energies agreed within 0.13 meV per atom in nine of ten, but about one magnetic run in fifty ended in another state."}, "notes": ["A learned potential took the relaxation's first steps, and DFT finished it. No distortion of lower symmetry was looked for, except any that an order of spins or orbitals brings, so the crystal may be unstable against one.", "The values with spin–orbit coupling rest on a further run, with no atom moved. All the others leave it out.", "The hull is built from a list of measured and predicted phases of these elements, in the same method. Most of those were relaxed by a learned potential and then loosely by DFT, which in a few left the potential's cell as it was.", "In our tests the cohesive energies of 22 transition metals missed by 0.4 eV per atom on average, and a compound carries its elements' errors in proportion.", "The formation energy is relative to double hcp La, bcc W, O₂ molecules and Cl₂ molecules.", "Our list of phases has no other structure of this formula, so none was compared.", "In a wide-gap oxide of Ti, V, Nb, Ta, Mo or W, the gap in r²SCAN is typically 0 to 15% below the measured edge of absorption, by our tests."], "structure": {"cell": {"a": 9.446, "c": 5.447}, "sites": [["La", "6h", 0.4054, 0.0899, 0.25], ["W", "2c", "1/3", "2/3", 0.25], ["O", "12i", 0.1635, 0.5273, 0.0229], ["Cl", "6h", 0.0476, 0.8062, 0.25]], "relaxed_in": "r²SCAN", "before_relaxation": {"source": "a measured one from the Crystallography Open Database", "space_group": "P6_3/m", "cell": {"a": 9.405, "c": 5.425}, "sites": [["La", "6h", 0.4042, 0.0906, 0.25], ["W", "2c", "1/3", "2/3", 0.25], ["O", "12i", 0.1619, 0.5254, 0.0216], ["Cl", "6h", 0.0484, 0.8082, 0.25]]}}, "values": {"formation_energy_eV_per_atom": -3.217, "energy_above_hull_meV_per_atom": 0, "cohesive_energy_eV_per_atom": 6.35, "band_gap_eV": 3.6, "gap_is_direct": true, "least_direct_gap_eV": 3.6, "density_g_per_cm3": 6.33, "volume_Å3_per_atom": 16.19, "magnetic_order": "none", "formation_energy_with_spin_orbit_eV_per_atom": -3.213, "band_gap_with_spin_orbit_eV": 3.59, "least_direct_gap_with_spin_orbit_eV": 3.59, "dimensions_of_bonding": 3, "is_polar": false, "nearest_neighbours_Å": {"W–O": 1.93, "La–O": 2.44, "La–Cl": 2.98}, "neighbours": {"La": "6 O (2 at 2.44, 2 at 2.54 and 2 at 2.69 Å) and 4 Cl (1 at 2.98, 2 at 3.06 and 1 at 3.09 Å)", "W": "6 O at 1.93 Å [WO₆ trigonal prism]", "O": "1 W at 1.93 Å and 3 La (1 at 2.44, 1 at 2.54 and 1 at 2.69 Å)", "Cl": "4 La (1 at 2.98, 2 at 3.06 and 1 at 3.09 Å)"}, "shortest_distances_of_other_pairs_Å": {"La–W": 3.62}, "lowest_mixture_of_other_formulas": [{"formula": "LaWO4Cl", "space_group": "P2_1/c", "share_of_atoms": 0.538, "formation_energy_eV_per_atom": -2.895, "structure_is_by_analogy": true}, {"formula": "LaOCl", "space_group": "P4/nmm", "share_of_atoms": 0.462, "formation_energy_eV_per_atom": -3.51, "structure_is_from": "the Materials Project"}], "energy_above_that_mixture_meV_per_atom": -38}, "measured": ["Measured at 293 K: a = 9.405 Å and c = 5.425 Å (Brixner et al., Journal of Solid State Chemistry 44, 99, 1982; COD 1546417). The relaxed volume is 1.3% larger. In the measured cell, the relaxed fractional coordinates put every atom within 0.02 Å of its measured place.", "Measured: optical gap 3.84 eV (powder, diffuse reflectance).", "Measured: volume 16.01 Å³/atom (295 K, diffraction).", "Measured: volume 15.98 Å³/atom (293 K, diffraction)."], "notes_on_the_results": {"notes": ["Through its 6 O and 4 Cl, La shares faces with 4 La, edges with 4 La and 3 W, and corners with 4 La. Through its 6 O, W shares edges with 9 La.", "The relaxed crystal is itself among the listed phases, one from the Materials Project, and the Materials Project or the COD lists a sample in its space group.", "No moments survive from a start with parallel spins.", "The band gap is direct, at Γ."]}, "run_times": {"relaxation_and_ground_state": ["r²SCAN single point, 2 runs (26 atoms): 12 s (36 k-points) and 28 s (45 k-points, spin-polarised) on 4 vCPUs (AMD EPYC).", "r²SCAN single point (26 atoms, 112 k-points): 13 s on 16 vCPUs (AMD EPYC).", "r²SCAN relaxation (26 atoms, 45 k-points, 6 steps): 12 s on 16 vCPUs (AMD EPYC).", "r²SCAN single point with band energies (26 atoms, 45 k-points, bands at 53 k-points): 15 s on 16 vCPUs (AMD EPYC).", "r²SCAN single point with band energies (26 atoms, 45 k-points, bands at 10 k-points): 18 s on 4 vCPUs (AMD EPYC).", "r²SCAN+SOC single point with band energies (26 atoms, 36 k-points, bands at 8 k-points): 28 s on 16 vCPUs (AMD EPYC).", "Together these used 22 vCPU-minutes."]}}